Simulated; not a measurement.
{"formula": "FeSb2S4", "space_group": "Pnma", "property": "magnetic ground state among collinear orders", "method": {"name": "r²SCAN", "program": "dft", "known_error": "On insulators without a U in our tests, it told rightly whether a magnet has a net moment or is an antiferromagnet in 124 of 135, missed measured ordered moments by 0.4 μB on average, and gave an order to 9 of 22 that really have none. Its competing phases and elements may have used any of our builds. Put on one zero, their energies agreed within 0.13 meV per atom in nine of ten, but about one magnetic run in fifty ended in another state."}, "notes": ["The moments are spins alone, and a site's is that within a sphere whose radius is about 0.4 of its atom's shortest bond.", "A label such as S3 counts that element's sites, in the structure's order.", "The values with spin–orbit coupling rest on a further run, with no atom moved and the spins started along c. All the others leave it out."], "caution": "Some of these results are doubtful; see the notes after them.", "structure": {"cell": {"a": 11.589, "b": 3.753, "c": 14.387}, "sites": [["Fe", "4c", 0.1818, 0.25, 0.1656], ["Sb", "4c", 0.0386, 0.25, 0.6183], ["Sb", "4c", 0.3576, 0.25, 0.4392], ["S", "4c", 0.0737, 0.25, 0.3077], ["S", "4c", 0.201, 0.25, 0.7257], ["S", "4c", 0.2711, 0.25, 0.0081], ["S", "4c", 0.4506, 0.25, 0.5951]], "relaxed_in": "r²SCAN", "starting_structure": "a measured one from the Crystallography Open Database"}, "values": {"magnetic_order": "antiferromagnetic", "kind_of_order_is_decided_in_this_method": true, "net_moment_μB_per_formula_unit": 0.0, "site_moments_μB": {"Fe": [3.37, -3.37], "S3": [0.04, -0.04]}, "with_spin_orbit": {"sizes_of_spin_moments_μB": {"Fe": 3.37}}, "without_it_on_the_same_k_points": {"sizes_of_spin_moments_μB": {"Fe": 3.37}}, "list_of_orders": [{"order": "the ground state's order (spins opposed in all of the Fe–Fe pairs at 3.75 Å, all at 6.32 Å and half at 6.58 Å)", "energy_meV_per_magnetic_atom": -27}, {"order": "spins opposed in all of the Fe–Fe pairs at 3.75 Å, half at 6.32 Å and half at 6.58 Å", "energy_meV_per_magnetic_atom": -26}, {"order": "spins opposed in all of the Fe–Fe pairs at 3.75 Å, none at 6.32 Å and half at 6.58 Å", "energy_meV_per_magnetic_atom": -24}, {"order": "spins opposed in none of the Fe–Fe pairs at 3.75 Å, half at 6.32 Å and all at 6.58 Å", "energy_meV_per_magnetic_atom": -17.9}, {"order": "parallel spins", "energy_meV_per_magnetic_atom": 0}]}, "ground_state": {"method": "r²SCAN", "program": "dft", "energy_above_hull_meV_per_atom": 37}, "notes_on_the_results": {"notes": ["By their coarse meshes of k-points, the list's energies can be several meV off.", "Spins are opposed in all of the Fe–Fe pairs at 3.75 Å.", "This is the lowest state found from 11 collinear starts. The list's distances and energies, per Fe, are from rougher runs with fewer k-points, on the structure relaxed from parallel spins. With the two compared states relaxed and with the full k-points, this state lies 30 meV per Fe below parallel spins. The list leaves out further states, from −17.5 up.", "Without a U, the gap in r²SCAN of a compound with moments on an open d shell can be several times too narrow."]}}